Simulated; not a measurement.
{"formula": "Ba2SrGaO", "space_group": "P4/mmm", "property": "relaxed structure and formation energy", "method": {"name": "r²SCAN+rVV10", "program": "dft"}, "notes": ["A learned potential took the relaxation's first steps, and DFT finished it. No distortion of lower symmetry was looked for, except any that an order of spins or orbitals brings, so the crystal may be unstable against one.", "The hull is built from a list of measured and predicted phases of these elements, in the same method. Most of those were relaxed by a learned potential and then loosely by DFT, which in a few left the potential's cell as it was.", "The states at the Fermi level are averaged over about 0.1 eV.", "Our list of phases has no other structure of this formula, so none was compared.", "r²SCAN+rVV10 can give a metal moments that are too large, or that the real one lacks, and can choose the wrong order."], "structure": {"cell": {"a": 5.475, "c": 4.986}, "sites": [["Ba", "2e", 0, 0.5, 0.5], ["Sr", "1a", 0, 0, 0], ["Ga", "1c", 0.5, 0.5, 0], ["O", "1b", 0, 0, 0.5]], "relaxed_in": "r²SCAN+rVV10", "before_relaxation": {"source": "a calculated one from the Alexandria database", "space_group": "P4/mmm", "cell": {"a": 5.585, "c": 5.028}, "sites": [["Ba", "2e", 0, 0.5, 0.5], ["Sr", "1a", 0, 0, 0], ["Ga", "1c", 0.5, 0.5, 0], ["O", "1b", 0, 0, 0.5]]}}, "values": {"formation_energy_eV_per_atom": -1.355, "energy_above_hull_meV_per_atom": 70, "cohesive_energy_eV_per_atom": 3.81, "band_gap_eV": 0.0, "states_at_fermi_level_per_eV_per_atom": 0.33, "unenhanced_sommerfeld_coefficient_mJ_per_K2_per_mol_of_atoms": 0.78, "density_g_per_cm3": 4.98, "volume_Å3_per_atom": 29.89, "magnetic_order": "antiferromagnetic", "kind_of_order_is_decided_in_this_method": true, "net_moment_μB_per_formula_unit": 0.0, "dimensions_of_bonding": 3, "is_polar": false, "nearest_neighbours_Å": {"Sr–O": 2.49, "Ba–O": 2.74, "Ba–Ga": 3.7}, "neighbours": {"Ba": "2 O at 2.74 Å (180° apart), 4 Sr at 3.70 Å and 4 Ga at 3.70 Å", "Sr": "2 O at 2.49 Å (180° apart), 8 Ba at 3.70 Å and 4 Ga at 3.87 Å", "Ga": "8 Ba at 3.70 Å and 4 Sr at 3.87 Å [cuboctahedron]", "O": "2 Sr at 2.49 Å and 4 Ba at 2.74 Å [OSr₂Ba₄ octahedron]"}, "shortest_distances_of_other_pairs_Å": {"Ba–Ba": 3.87}, "lowest_mixture_of_other_formulas": [{"formula": "Ba3Ga2", "space_group": "C2/c", "share_of_atoms": 0.5, "formation_energy_eV_per_atom": -0.416, "structure_is_by_analogy": true}, {"formula": "SrO", "space_group": "Fm-3m", "share_of_atoms": 0.4, "formation_energy_eV_per_atom": -3.043, "structure_is_from": "the Materials Project"}, {"formula": "Ba", "share_of_atoms": 0.1}], "energy_above_that_mixture_meV_per_atom": 70}, "notes_on_the_results": {"notes": ["The formation energy is relative to bcc Ba, fcc Sr (ferromagnetic in r²SCAN+rVV10, unlike the real metal; the moments lower that metal by about 8 meV per Sr atom), α-Ga and O₂ molecules."], "on_the_method": {"known_error": "On compounds with a large volume per atom in our tests, it missed measured formation enthalpies by 0.06 eV per atom and volumes by 1.7% on average. Its competing phases and elements may have used any of our builds. Put on one zero, their energies agreed within 0.13 meV per atom in nine of ten, but about one magnetic run in fifty ended in another state."}}, "run_times": {"relaxation_and_ground_state": ["The learned potential PET-MAD, first guess at the structure, which DFT may not use (5 atoms): 11 s on 4 vCPUs (AMD EPYC).", "r²SCAN+rVV10 single point, 8 runs: from 5 s (5 atoms, 54 k-points, spin-polarised) to 17 s (5 atoms, 588 k-points, spin-polarised) on 4 vCPUs (AMD EPYC), summing to 75 s.", "r²SCAN+rVV10 single point, 3 runs (10 atoms, spin-polarised): from 7 s (128 k-points, light settings) to 9 s (294 k-points) on 16 vCPUs, summing to 24 s.", "r²SCAN+rVV10 relaxation, 2 runs (spin-polarised, 5 steps): 9 s (10 atoms, 128 k-points) and 12 s (5 atoms, 250 k-points) on 16 vCPUs (AMD EPYC).", "r²SCAN+rVV10 single point with band energies (10 atoms, 294 k-points, bands at 97 k-points, spin-polarised): 21 s on 16 vCPUs (AMD EPYC).", "Together these used 23 vCPU-minutes."]}}